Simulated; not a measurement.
{"formula": "RuSiP3O11", "space_group": "R-3c", "property": "electric field gradients and quadrupole couplings", "method": {"name": "r²SCAN", "program": "dft", "known_error": "In our tests on 74 crystals, none a known magnet or with a U, 83 quadrupole couplings lay typically 10% from the measured ones, but small ones can be far off, and in four salts with nearly degenerate d orbitals Fe's Mössbauer splittings were mostly 1.6 to 3 times too large."}, "notes": ["The gradients are for atoms at rest. Vzz is the tensor's principal value of largest size. A coupling is the size of eQVzz/h, for the isotope's tabulated quadrupole moment Q (Stone, IAEA, INDC(NDS)-0833, 2021). A site's number counts its element's sites in the structure's order.", "The gradients are those of the magnetic state, whose order, uneven filling of the orbitals or slight distortion can give a site a gradient or an asymmetry that the structure's symmetry forbids. Where it makes a site's atoms differ, the largest is given. An NQR line leaves out the hyperfine field of that order, which would split it.", "The remaining notes are on the crystal's structure and ground state.", "r²SCAN can choose the wrong magnetic order, or give one to a crystal that really has none."], "caution": "Some of these results are doubtful; see the notes after them.", "values": {"sites": {"Ru": {"Vzz_1e21_V_per_m2": 20.3, "asymmetry": 0.0, "isotope": "101Ru", "quadrupole_coupling_size_MHz": 226, "highest_NQR_line_MHz": 67.7}, "Si": {"Vzz_1e21_V_per_m2": -0.131, "asymmetry": 0.0}, "P": {"Vzz_1e21_V_per_m2": 5.29, "asymmetry": 0.99}, "O1": {"Vzz_1e21_V_per_m2": 9.78, "asymmetry": 0.0, "Vzz_axis": "along c (towards a neighbouring Si)", "isotope": "17O", "quadrupole_coupling_size_MHz": 6.05, "highest_NQR_line_MHz": 1.82}, "O2": {"Vzz_1e21_V_per_m2": 13.8, "asymmetry": 0.45, "Vzz_axis": "along c", "isotope": "17O", "quadrupole_coupling_size_MHz": 8.57, "highest_NQR_line_MHz": 2.48}, "O3": {"Vzz_1e21_V_per_m2": 11.9, "asymmetry": 0.27, "Vzz_axis": "at right angles to c", "isotope": "17O", "quadrupole_coupling_size_MHz": 7.38, "highest_NQR_line_MHz": 2.18}, "O4": {"Vzz_1e21_V_per_m2": 10.6, "asymmetry": 0.32, "Vzz_axis": "at 14° to its shortest bond (to P)", "isotope": "17O", "quadrupole_coupling_size_MHz": 6.59, "highest_NQR_line_MHz": 1.94}, "O5": {"Vzz_1e21_V_per_m2": 10.2, "asymmetry": 0.33, "Vzz_axis": "at 15° to its shortest bond (to P)", "isotope": "17O", "quadrupole_coupling_size_MHz": 6.29, "highest_NQR_line_MHz": 1.85}}}, "structure": {"cell": {"a": 8.275, "c": 39.4}, "sites": [["Ru", "12c", 0, 0, 0.1588], ["Si", "12c", 0, 0, 0.04], ["P", "36f", 0.0012, 0.2956, 0.2865], ["O", "6b", 0, 0, 0], ["O", "18e", 0.2104, 0, 0.25], ["O", "36f", 0.0484, 0.2048, 0.5532], ["O", "36f", 0.0884, 0.2241, 0.8727], ["O", "36f", 0.096, 0.2315, 0.1891]], "relaxed_in": "r²SCAN", "starting_structure": "a calculated one from the Materials Project"}, "ground_state": {"method": "r²SCAN", "program": "dft", "energy_above_hull_meV_per_atom": 19, "magnetic_order": "antiferromagnetic", "kind_of_order_is_decided_in_this_method": false}, "notes_on_the_results": {"notes": ["By Löwdin's projections, O2's p orbital along the axis of Vzz holds 1.47 electrons, and the two across it 1.80 each on average; O3's p orbital along the axis of Vzz holds 1.52 electrons, and the two across it 1.81 each on average; O4's p orbital along the axis of Vzz holds 1.52 electrons, and the two across it 1.77 each on average. These counts move charge from anions to cations, so they compare only between sites with like neighbours, and to about 0.03 electron. In our tests such counts followed large changes of a gradient, but not always those of about 10%.", "Where the asymmetry is near 1, Vzz's sign and axis say little.", "The remaining notes are on the crystal's structure and ground state.", "The magnetic order is undecided, since the lowest states are too close to rank with confidence.", "Without a U, the gap in r²SCAN of a compound with moments on an open d shell can be several times too narrow.", "The ground state leaves out spin–orbit coupling, which is strong on Ru, and can change or remove the moments, and with them the order and any gap."]}, "run_times": {"this_property": ["r²SCAN single point with electric field gradients (64 atoms, 64 k-points, spin-polarised): 57 s on 16 vCPUs (AMD EPYC).", "r²SCAN single point (64 atoms, 64 k-points, spin-polarised): 95 s on 16 vCPUs (AMD EPYC).", "Together these used 41 vCPU-minutes."]}}